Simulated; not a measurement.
{"formula": "Tl2OsBr4Cl2", "space_group": "C2/m", "property": "relaxed structure and formation energy", "method": {"name": "r²SCAN+rVV10", "program": "our DFT code"}, "notes": ["A learned potential took the relaxation's first steps, and DFT finished it. No distortion of lower symmetry was looked for, except any that an order of spins or orbitals brings, so the crystal may be unstable against one.", "The values with spin–orbit coupling rest on a further run, with no atom moved and the spins started along c. All the others leave it out. In our tests on six compounds, our DFT code and VASP differed by 0.01 eV per atom on average in the coupling's effect on the formation energy.", "The hull is built from a list of measured and predicted phases of these elements, in the same method. Most of those were relaxed by a learned potential and then loosely by DFT, which in a few left the potential's cell as it was.", "In our tests the cohesive energies of 22 transition metals missed by 0.4 eV per atom on average, and a compound carries its elements' errors in proportion.", "Without spin–orbit coupling, which lowers free atoms of Tl, Pb, Bi and Po, the cohesive energy is too high.", "The formation energy is relative to hcp Tl, hcp Os, solid Br₂ and Cl₂ molecules.", "Our list of phases has no other structure of this formula, so none was compared.", "Its gap is called direct or indirect in the zone of the magnetic cell, which is twice as large as the crystal's primitive cell and folds its bands.", "Without a U, the gap in r²SCAN+rVV10 of a compound with moments on an open d shell can be several times too narrow.", "The magnetic orders were compared without spin–orbit coupling, which is strong on Os, and can change which is lowest.", "r²SCAN+rVV10 can choose the wrong magnetic order, or give one to a crystal that really has none."], "structure": {"cell": {"a": 11.744, "b": 7.341, "c": 7.486, "beta": 128.86}, "sites": [["Tl", "4i", 0.249, 0, 0.7264], ["Os", "2a", 0, 0, 0], ["Br", "8j", 0.0225, 0.2401, 0.7864], ["Cl", "4i", 0.2495, 0, 0.2821]], "relaxed_in": "r²SCAN+rVV10", "before_relaxation": {"source": "a calculated one from the Alexandria database", "space_group": "C2/m", "cell": {"a": 12.319, "b": 7.427, "c": 7.563, "beta": 127.28}, "sites": [["Tl", "4i", 0.2506, 0, 0.7357], ["Os", "2a", 0, 0, 0], ["Br", "8j", 0.0272, 0.2383, 0.7944], ["Cl", "4i", 0.2351, 0, 0.2803]]}}, "values": {"formation_energy_eV_per_atom": -0.742, "energy_above_hull_meV_per_atom": 0, "cohesive_energy_eV_per_atom": 3.17, "band_gap_eV": 0.43, "gap_is_direct": false, "least_direct_gap_eV": 0.54, "density_g_per_cm3": 6.54, "volume_Å3_per_atom": 27.92, "magnetic_order": "antiferromagnetic", "kind_of_order_is_decided_in_this_method": true, "net_moment_μB_per_formula_unit": 0.0, "formation_energy_with_spin_orbit_eV_per_atom": -0.708, "band_gap_with_spin_orbit_eV": 0.44, "dimensions_of_bonding": 3, "is_polar": false, "nearest_neighbours_Å": {"Os–Cl": 2.3, "Os–Br": 2.5, "Tl–Cl": 3.33}, "neighbours": {"Tl": "3 Cl (1 at 3.33 and 2 at 3.67 Å) and 8 Br at 3.44 to 3.56 Å [1 more Cl at 4.16 Å]", "Os": "2 Cl at 2.30 Å and 4 Br at 2.50 Å [OsCl₂Br₄ octahedron]", "Br": "1 Os at 2.50 Å and 4 Tl at 3.44 to 3.56 Å", "Cl": "1 Os at 2.30 Å and 3 Tl (1 at 3.33 and 2 at 3.67 Å)"}, "lowest_mixture_of_other_formulas": [{"formula": "Tl2OsBr6", "space_group": "P4/mnc", "share_of_atoms": 0.5, "formation_energy_eV_per_atom": -0.6, "structure_is_from": "OQMD"}, {"formula": "Tl2OsBr2Cl4", "space_group": "C2/m", "share_of_atoms": 0.5, "formation_energy_eV_per_atom": -0.87, "structure_is_from": "Alexandria"}], "energy_above_that_mixture_meV_per_atom": -7}, "notes_on_the_results": {"notes": ["Through its 8 Br and 3 Cl, Tl shares faces with 4 Tl and 3 Os, edges with 2 Tl and 1 Os, and corners with 10 Tl. Through its 4 Br and 2 Cl, Os shares faces with 6 Tl, and edges with 2 Tl.", "Spin–orbit coupling changes the gap by at most a third, and on average narrows the direct gaps by under a third of the least one, so the bands are taken not to be inverted by it."], "on_the_method": {"known_error": "On compounds with a large volume per atom in our tests, it missed measured formation enthalpies by 0.06 eV per atom and volumes by 1.7% on average. Its competing phases and elements may have used any of our builds. Put on one zero, their energies agreed within 0.13 meV per atom in nine of ten, but about one magnetic run in fifty ended in another state."}}, "run_times": {"relaxation_and_ground_state": ["The learned potential PET-MAD, first guess at the structure, which DFT may not use (9 atoms): 12 s on 4 vCPUs (AMD EPYC).", "Our DFT code, r²SCAN+rVV10 single point, 3 runs (9 atoms): from 6 s (72 k-points, light settings) to 13 s (45 k-points, spin-polarised) on 4 vCPUs (AMD EPYC), summing to 27 s.", "Our DFT code, r²SCAN+rVV10 single point, 9 runs (spin-polarised, light settings): from 4 s (9 atoms, 84 k-points) to 20 s (18 atoms, 48 k-points) on 16 vCPUs, summing to 1.7 min.", "Our DFT code, r²SCAN+rVV10 relaxation, 4 runs (spin-polarised): from 11 s (9 atoms, 7×7×7 k-mesh, 2 steps) to 56 s (18 atoms, 192 k-points, 4 steps) on 16 vCPUs, summing to 2.0 min.", "Our DFT code, r²SCAN+rVV10 single point with band energies, 3 runs (18 atoms, spin-polarised): from 10 s (36 k-points, bands at 12 k-points) to 39 s (192 k-points, bands at 96 k-points) on 16 vCPUs (AMD EPYC), summing to 77 s.", "Our DFT code, r²SCAN+rVV10+SOC single point with band energies, 2 runs (18 atoms, 36 k-points): 26 s (with a search for the band edges over many further k-points) and 53 s (bands at 12 k-points) on 16 vCPUs.", "Together these used 1.7 vCPU-hours."]}}